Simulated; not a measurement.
{"formula": "Rh3CuGa4", "space_group": "I4/mmm", "property": "optical response and colour of a metal", "method": {"name": "r²SCAN", "program": "dft", "known_error": "In our tests on 21 metals, its reflectance near 633 nm missed the measured one by 4 percentage points in the median, but by 19 to 28 in copper, TiN and AuAl₂, and in an earlier test by 38 in VN."}, "notes": ["The spectrum is that of independent particles, without local fields or spin–orbit coupling. The free electrons' damping isn't calculated, but taken as 0.1 eV. The transitions between bands are smeared by 0.1 eV, and their lifetimes, which would smooth peaks and dips, are left out.", "A reflectance is a flat surface's at normal incidence, and the colour is that of its mirror reflection in daylight. They and ε are means over polarisations. The film is free-standing and has that mean ε, and the sunlight is AM1.5G. The sphere is far smaller than the wavelength, and a value for a range is a mean over photon energy.", "The lowest plasmon is taken as the first energy at which ε₁ rises through zero with an ε₂ under 2, or under 5 if that zero is sharp. The strongest peak of energy loss can lie far higher. Over 8 eV ε₁ often grazes zero, so the plasmon can be many eV wide, and another zero could have counted. Its energy hasn't been tested against measurement."], "structure": {"cell": {"a": 4.039, "c": 13.338}, "sites": [["Rh", "2a", 0, 0, 0], ["Rh", "4e", 0, 0, 0.2392], ["Cu", "2b", 0, 0, 0.5], ["Ga", "8g", 0, 0.5, 0.1264]], "relaxed_in": "r²SCAN", "starting_structure": "a calculated one from the Alexandria database"}, "values": {"unscreened_plasma_energy_of_free_electrons_eV": 4.06, "least_unscreened_plasma_energy_over_polarisations_eV": 3.45, "polarisation_of_plasmon_and_onset": "across c", "lowest_plasmon_eV": 18.23, "interband_onset_eV": null, "reflectance_percent": {"450 nm": 44, "550 nm": 47, "633 nm": 55, "650 nm": 56}, "permittivity_at_633_nm": {"ε1": -4.3, "ε2": 16}, "interband_ε2": {"0.5 eV": 73, "0.75 eV": 37, "1 eV": 32, "1.25 eV": 37, "1.5 eV": 32, "2 eV": 15, "3 eV": 12, "5 eV": 7.1}, "plasmonic_quality_−ε1/ε2_at_633_nm": 0.27, "colour_CIELAB": {"L*": 76, "a*": 4, "b*": 5, "C*": 7}, "sunlight_absorbed_by_an_opaque_piece_percent": 42, "daylight_through_a_10_nm_film_percent": 31, "width_of_hyperbolic_range_eV": 0.0, "absorption_of_a_small_sphere_in_water_um2_per_um3": {"400 to 700 nm": 17, "700 to 1350 nm": 5.4}, "mean_interband_ε2_from_800_to_2500_nm": 39}, "ground_state": {"method": "r²SCAN", "program": "dft", "energy_above_hull_meV_per_atom": 63, "magnetic_order": "none"}, "notes_on_the_results": {"notes": ["The free electrons' plasma energy is 4.06 eV (4.3 across c and 3.5 along c). The plasmon is given for light polarised across c, where the crystal conducts best. That polarisation's ε₁ first rises through zero at 2.22 eV, but with an ε₂ of 12 that is too damped to count as a plasmon. The lowest zero that is sharp, or has little loss, is the plasmon at 18.23 eV.", "Up to 8 eV, the mean ε₂ of the transitions between bands has a local peak of 12 at 5.9 eV. For light polarised across c, the ε₂ of the transitions between bands is already over 1 at 0.3 eV, the lowest energy that is looked at, so no onset is given. A clear window, in which it stays under 1 just above the plasmon, is looked for only where the plasmon lies under 5 eV.", "At 633 nm, by axis, ε is −0.37 + 15i across c and −12 + 18i along c. Depending on the polarisation, it reflects 49% across c and 68% along c, a contrast of 18 points by the unrounded values.", "Between 0.5 and 5 eV, a small sphere of it in water absorbs with its most prominent peak at 4.61 eV, where its cross-section for each volume is 42 μm² per μm³ and ε is 0.42 + 8.2i for the polarisation that absorbs most. The sphere's plasmon needs ε₁ near −3.5 and a small ε₂.", "From 2.23 eV to 4.04 eV, ε₁ is negative for one polarisation and positive for another, and that is the widest of several such stretches. But to count as hyperbolic it has to be larger in size than ε₂ in both, and no such range is 0.05 eV wide. Within that stretch it comes nearest at 2.61 eV, where ε is 2.7 + 11i across c and −4.0 + 16i along c."]}, "run_times": {"this_property": ["r²SCAN single point with independent-particle optics (8 atoms, 576 k-points, 112 bands, k·p interpolation between the k-points): 52 s on 4 vCPUs (AMD EPYC)."]}}